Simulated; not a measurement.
{"formula": "V2S3", "space_group": "P-1", "property": "orbital make-up of the electronic states", "method": {"name": "r²SCAN, with Löwdin's projections of the states", "program": "our DFT code", "known_error": "In our tests on 61 crystals, our DFT code and VASP agreed within 0.05 eV on a centre and 1 point on a share nine times in ten, but another choice of orbitals often changes a share by 10 to 60% of itself, and typically moves a centre by 0.1 eV, or by 0.3 for an early metal's d and 0.7 for a metal's p."}, "notes": ["Our DFT code projects the states on free atoms' orbitals, made orthogonal by Löwdin's method, and our own script averages over energy, so counts and shares are approximate.", "A shell's centre is the mean energy of the middle 80% of its filled states, over all its element's atoms, and its marks are the means around their 10% and 90% points. Its count includes its share of the bonds, so a formally empty shell has one too.", "Energies are from the Fermi level, and states are counted down to −17 eV. A shell may have gaps between its marks, so its centre is a mean and needn't be a level. Weight in a distant band can pull a mark far out, and the centre too.", "Densities of states are of both spins, and are converged to about 5%, except beside narrow peaks and in dips. Those at the Fermi level are averaged over about 0.1 eV, so beside a steep edge they take in its tail.", "The rest of the states lies in shells that aren't named, such as most elements' outer s, or in no orbital, as between the atoms. Most metals' empty p shells aren't projected on, so their neighbours' counts and shares take in part of that weight.", "The remaining notes are on the crystal's structure and ground state.", "Without a U, r²SCAN can turn an insulating sulfide or selenide with moments into a metal, as r²SCAN did GaV₄S₈ in our tests, though most such metals had no gap in HSE06 either.", "r²SCAN can give a metal moments that are too large, or that the real one lacks, and can choose the wrong order.", "r²SCAN's large moments on V made several metals' volumes over 5% too large in our tests."], "caution": "The crystal's structure or ground state is in some doubt; see the notes after the results.", "structure": {"cell": {"a": 5.995, "b": 6.615, "c": 8.816, "alpha": 99.78, "beta": 90.2, "gamma": 90.03}, "sites": [["V", "2i", 0.2323, 0.1001, 0.0758], ["V", "2i", 0.2357, 0.7471, 0.7454], ["V", "2i", 0.243, 0.4126, 0.4284], ["V", "2i", 0.2609, 0.7556, 0.2484], ["S", "2i", 0.0751, 0.0828, 0.8286], ["S", "2i", 0.0854, 0.4253, 0.1718], ["S", "2i", 0.0875, 0.7512, 0.4972], ["S", "2i", 0.4106, 0.7667, 0.9971], ["S", "2i", 0.4183, 0.0933, 0.3239], ["S", "2i", 0.4216, 0.4228, 0.668]], "relaxed_in": "r²SCAN", "starting_structure": "a calculated one from the Open Quantum Materials Database"}, "values": {"filled_shells": {"V 3d": {"electrons_per_atom": 3.7, "centre_eV": -2.17, "lower_mark_eV": -5.9, "upper_mark_eV": -0.3}, "S 3p": {"electrons_per_atom": 4.6, "centre_eV": -3.64, "lower_mark_eV": -5.5, "upper_mark_eV": -1.6}}, "states_at_the_fermi_level_per_eV_per_atom": 0.26, "mean_states_per_eV_per_atom_in_ranges_from_the_fermi_level": {"−1.5 to 0 eV": 0.6, "−0.3 to 0 eV": 0.67, "0 to 0.3 eV": 0.22, "0 to 1.5 eV": 0.4}, "shares_at_the_fermi_level_percent": {"V 3d": 68, "S 3p": 29, "the rest": 3}, "states_at_the_fermi_level_per_eV_per_atom_of_its_element": {"V 3d": 0.45, "S 3p": 0.13}}, "ground_state": {"method": "r²SCAN", "program": "our DFT code", "energy_above_hull_meV_per_atom": 18, "magnetic_order": "antiferromagnetic", "kind_of_order_is_decided_in_this_method": false}, "notes_on_the_results": {"notes": ["Within 1.5 eV of the Fermi level the density of states, per eV and atom and averaged over about 0.1 eV, is highest (0.98) at −0.70 eV. It stays above half of that from −0.97 to −0.08 eV. Within 1.5 eV of the Fermi level it is lowest (0.17) at +0.10 eV.", "The remaining notes are on the crystal's structure and ground state.", "The crystal's relaxation began in space group R-3 with 10 atoms in the primitive cell, and didn't keep that symmetry.", "The magnetic order is undecided, since the states that were compared may fill their orbitals differently.", "Against the structure on which the magnetic orders were first compared, the lowest one's relaxation strains the crystal by up to 3.4% and shifts atoms by up to 0.17 Å."]}, "run_times": {"this_property": ["Our DFT code, r²SCAN single point with density of states (40 atoms, 72 k-points, 480-point k-mesh for the density of states, spin-polarised): 11 min on 16 vCPUs (AMD EPYC)."]}}